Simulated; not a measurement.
{"subject": "A step of wet etching: the Si–N bond of Si(NHSiH₃)(OH)₂–NHSiH₃, attacked in water by HF₂⁻, with 3 further water molecules", "context": "The cluster is a free molecule that stands for one site of silicon nitride, with no lattice to hold it. The etchant is met in buffered and dilute HF. Clusters and etchants are crossed systematically, so this needn't be a workable etch, and one step's rate isn't a film's etch rate.", "cluster_smiles": "O[Si:1](O)(N[SiH3])[NH:2][SiH3]", "etchant_smiles": "[F-:3].F", "numbered_atoms": "1 is the centre, 2 leaves it, and 3 or an atom like it attacks. Protons on N, O, S and halogens are free to move, so the names are of the starting forms.", "total_charge": -1, "method": {"search": "A learned potential (OrbMol-v2), with a correction for the solvent that we fitted to DFT, searched at random for the complexes, intermediates and saddles, with protons passing directly or by way of the other molecules. It kept only paths on which the named etchant breaks the named bond, though a water may bind the centre too, and which leave the cluster's other bonds whole. So an attack by another of the molecules, on another bond or on a capping group may be faster. Most of that search ran on a quicker network that we taught to copy the potential, which then refined the lowest. All structures are closed shells, so no path by way of radicals, or of the solid's own electrons and holes, was searched.", "structures_and_vibrations": "B3LYP-D4 in PySCF, in a C-PCM continuum of water with SMD's radii (but at least 2 Å for metals), then converged the lowest candidates, followed each saddle downhill to both its ends by relaxations in short steps, and gave the vibrations, by differences of its forces. Its basis is def2-SVP on H to F, and def2-TZVP on heavier atoms without the main groups' f functions, with diffuse functions on N, chalcogens and halogens. Every structure, vibration and energy here is from DFT or beyond. ", "energies": "Final energies are single points by PySCF, in the def2-TZVPD basis with density fitting, in SMD's continuum of water at 25 °C, with SMD18's radii for Br and I and at least 2 Å for each metal. Elements past Kr have def2's scalar-relativistic core potentials, and there is no other relativity, no spin–orbit coupling and no counterpoise correction. The second continuum is C-PCM, with 1.2 times the van der Waals radii (1.32 Å for H, and at least 2.4 Å for metals) and no surface tensions. The values in a vacuum are on the same structures. There most ions with two or more negative charges don't bind their last electrons, which only the basis holds in. CCSD(T) is a composite estimate of its basis limit in a vacuum, with ωB97M-V's solvation energy added: Hartree–Fock in quadruple zeta, MP2's correlation extrapolated from triple and quadruple zeta (both by PySCF), and Psi4's DLPNO-CCSD(T) less its local MP2 in triple zeta, with its normal cut-offs, but for a tight one on pairs and looser ones on triples. The bases are jun-cc-pV(n+d)Z for H, B to F and Al to Cl, cc-pwCVnZ for the d block, and aug-cc-pwCVnZ less its highest diffuse shell for the heavier p block, with core potentials from Cu on. The d block's outer cores and the heavier p block's d shells are correlated, and other cores are frozen. On 14 small reactions of ours, the local approximation was 0.014 eV (0.6% of their mean size) from canonical CCSD(T) on average, and at most 0.04 eV (3%), and bound every complex a little too weakly.", "charges_and_bond_orders": "Charges, Wiberg's bond orders (both in intrinsic atomic orbitals) and frontier levels are ωB97M-V's in SMD. Atoms are numbered by their lines in that point's own structure, and angles are in degrees.", "free_energies": "A free energy adds to each method's energy the zero-point and thermal terms of a rigid rotor and harmonic oscillator, with Grimme's free-rotor entropy for soft modes, at 1 mol/L. Each state is the lowest arrangement that was found for it, with no symmetry number or entropy of conformers, so values are for one bond. Changes of conformer and of hydrogen bonds, the moves of protons away from an intermediate's centre or within the reactants' and products' complexes, and a metal's uptake of water are all taken to be fast.", "barriers_and_rates": "The barrier is the largest rise in free energy along the path, from the separate reactants, their complex, or any intermediate that is reached before that rise's top. B3LYP-D4, with estimated thermal terms, judges which minima off the path are so reached. But where such a minimum seemed deep enough to raise the barrier, and its way in lay within about 30 kJ/mol of that top, ωB97M-V at 25 °C settles it for all methods. Every method's barrier is along the path that is lowest by ωB97M-V, which needn't be its own lowest. Rates are Eyring's, with no tunnelling or recrossing. The continuum is that of pure water at 25 °C at every temperature, which is a rough stand-in for a hot or concentrated bath, and its own entropy is counted in the energy. Bringing molecules together costs a gas's entropy here, so a barrier from the separate reactants probably grows too fast with temperature, by roughly 15 kJ/mol in 100 K, and these rates give no reliable activation energy."}, "known_errors": "These calculations missed their check against measurements, in every method. On 31 measured rates of molecules in water, ωB97M-V's barriers are 13 kJ/mol (17%) off on average, which is over a hundredfold in rate. It orders 49 of 53 clearly different pairs of molecules' rates rightly, but its differences are about as far off as the measured ones are large. Against 19 etch rates of Si, Ge and their compounds, each taken as one site's barrier, it's 27 kJ/mol (30%) off, and orders only 16 of 21 clear pairs rightly, so it doesn't predict selectivities. Its 22 activation energies are 30 kJ/mol (51%) too low on average. No molecule tested an oxidation, fluoride's attack on Si, or any bond of Si or Ge but Si–O, and nothing tested HfO₂, ZrO₂, a low-k film or any III–V compound but AlN. For Si–N bonds, ωB97M-V's barriers are 38 kJ/mol (40%) too low on average against six etch rates of silicon nitride, and they wrongly make it faster than silica in dilute HF. In our own tests, three new searches in place of the one, with an earlier and less thorough way of following them up, moved 102 barriers by 4 kJ/mol (6%) on average, 13 of them by over 10, and by at most 26. Converging and vibrating the structures again in a triple-zeta basis on every atom moved 21 smaller cases' barriers by 1.2 kJ/mol (1.4%) on average, and by at most 4. The forces leave out the grid's response. Adding it, on a finer grid, moved 34 structures' free energies by 0.3 kJ/mol on average (0.4% of a typical barrier), and by at most 3.", "separate_reactants": {"about": "The zero of every level is the cluster alone at 1 mol/L, and the etchant together with its waters at 1 mol/L, each in the continuum. The etchant's waters are arranged as in a further search, for forms with fewer hydrogen bonds, whose softer vibrations lower the free energy. ", "cluster": {"centre": "Si2", "centre's_charge": 1.86, "centre's_neighbours": [{"atoms": "Si2–N6", "group": "NH(Si), which leaves", "length_ang": 1.708, "bond_order": 0.78, "charge": -1.21, "hydrogen_bonds_accepted": 0}, {"atoms": "Si2–O1", "group": "OH", "length_ang": 1.65, "bond_order": 0.75, "charge": -0.91, "hydrogen_bonds_accepted": 0, "angle_from_the_leaving_atom": 104}, {"atoms": "Si2–O3", "group": "OH", "length_ang": 1.652, "bond_order": 0.73, "charge": -0.91, "hydrogen_bonds_accepted": 0, "angle_from_the_leaving_atom": 115}, {"atoms": "Si2–N4", "group": "NH(Si)", "length_ang": 1.708, "bond_order": 0.77, "charge": -1.21, "hydrogen_bonds_accepted": 0, "angle_from_the_leaving_atom": 110}], "highest_filled_eV": -9.76, "lowest_empty_eV": 0.717}, "etchant_with_its_waters": {"molecules": "HF₂⁻ + 3 H₂O", "highest_filled_eV": -11.33, "imaginary_modes_counted_as_real_per_cm": ["52i"]}}, "mechanism": "associative: the centre takes a new group, and the bond breaks afterwards", "lowest_path_found": [{"point": "the reactants' complex", "molecules": "Si₃H₁₀N₂O₂ + HF₂⁻ + 3 H₂O", "free_energy_at_25_C_kJ_per_mol": {"ωB97M-V": 20.2, "PBE0-D3(BJ)": 14.2, "r²SCAN-D4": 11.1, "LC-ωPBE-D3(BJ)": 24.1, "ωB97M-V in C-PCM": 15.8}, "energy_without_thermal_terms_by_ωB97M-V_kJ_per_mol": -57.7, "centre": "Si2", "centre's_charge": 1.83, "centre's_neighbours": [{"atoms": "Si2–N6", "group": "NH(Si), which leaves", "length_ang": 1.714, "bond_order": 0.75, "charge": -1.21, "hydrogen_bonds_accepted": 0}, {"atoms": "Si2–O1", "group": "OH", "length_ang": 1.654, "bond_order": 0.72, "charge": -0.91, "hydrogen_bonds_accepted": 1, "angle_from_the_leaving_atom": 109}, {"atoms": "Si2–O3", "group": "OH", "length_ang": 1.643, "bond_order": 0.76, "charge": -0.93, "hydrogen_bonds_accepted": 0, "angle_from_the_leaving_atom": 112}, {"atoms": "Si2–N4", "group": "NH(Si)", "length_ang": 1.71, "bond_order": 0.78, "charge": -1.2, "hydrogen_bonds_accepted": 0, "angle_from_the_leaving_atom": 109}]}, {"point": "saddle 1", "what": "Between the two ends of its descents, Si2–F8 forms.", "unstable_mode_per_cm": "89i", "that_mode_mostly_changes": ["Si2–F8"], "free_energy_at_25_C_kJ_per_mol": {"ωB97M-V": 59.5, "PBE0-D3(BJ)": 62.8, "r²SCAN-D4": 51.8, "LC-ωPBE-D3(BJ)": 66.6, "ωB97M-V in C-PCM": 60.8}, "energy_without_thermal_terms_by_ωB97M-V_kJ_per_mol": -22.6, "centre": "Si2", "centre's_charge": 1.83, "centre's_neighbours": [{"atoms": "Si2–N6", "group": "NH(Si), which leaves", "length_ang": 1.741, "bond_order": 0.71, "charge": -1.18, "hydrogen_bonds_accepted": 1}, {"atoms": "Si2–O1", "group": "OH", "length_ang": 1.681, "bond_order": 0.67, "charge": -0.93, "hydrogen_bonds_accepted": 0, "angle_from_the_leaving_atom": 101}, {"atoms": "Si2–O3", "group": "OH", "length_ang": 1.66, "bond_order": 0.73, "charge": -0.91, "hydrogen_bonds_accepted": 0, "angle_from_the_leaving_atom": 114}, {"atoms": "Si2–N4", "group": "NH(Si)", "length_ang": 1.714, "bond_order": 0.77, "charge": -1.19, "hydrogen_bonds_accepted": 0, "angle_from_the_leaving_atom": 118}, {"atoms": "Si2–F8", "group": "F", "length_ang": 2.35, "bond_order": 0.15, "charge": -0.66, "hydrogen_bonds_accepted": 2, "angle_from_the_leaving_atom": 81}]}, {"point": "intermediate 1", "what": "an adduct", "molecules": "Si₃H₁₀N₂O₂F⁻ + HF + 3 H₂O", "free_energy_at_25_C_kJ_per_mol": {"ωB97M-V": 34.0, "PBE0-D3(BJ)": 39.4, "r²SCAN-D4": 25.0, "LC-ωPBE-D3(BJ)": 44.2, "ωB97M-V in C-PCM": 30.1}, "energy_without_thermal_terms_by_ωB97M-V_kJ_per_mol": -54.6, "centre": "Si2", "centre's_charge": 1.81, "centre's_neighbours": [{"atoms": "Si2–N6", "group": "NH(Si), which leaves", "length_ang": 1.737, "bond_order": 0.75, "charge": -1.18, "hydrogen_bonds_accepted": 0}, {"atoms": "Si2–O1", "group": "OH", "length_ang": 1.81, "bond_order": 0.5, "charge": -0.82, "hydrogen_bonds_accepted": 1, "angle_from_the_leaving_atom": 93}, {"atoms": "Si2–O3", "group": "OH", "length_ang": 1.697, "bond_order": 0.66, "charge": -0.89, "hydrogen_bonds_accepted": 1, "angle_from_the_leaving_atom": 117}, {"atoms": "Si2–N4", "group": "NH(Si)", "length_ang": 1.736, "bond_order": 0.74, "charge": -1.19, "hydrogen_bonds_accepted": 0, "angle_from_the_leaving_atom": 124}, {"atoms": "Si2–F8", "group": "F", "length_ang": 1.787, "bond_order": 0.41, "charge": -0.62, "hydrogen_bonds_accepted": 1, "angle_from_the_leaving_atom": 88}]}, {"point": "saddle 2", "what": "Between the two ends of its descents, H24 moves from O10 to N4 and H25 moves from F9 to O10.", "unstable_mode_per_cm": "734i", "that_mode_mostly_changes": ["N4–H24", "O10–H24"], "free_energy_at_25_C_kJ_per_mol": {"ωB97M-V": 63.7, "PBE0-D3(BJ)": 60.9, "r²SCAN-D4": 42.5, "LC-ωPBE-D3(BJ)": 68.8, "ωB97M-V in C-PCM": 66.1}, "energy_without_thermal_terms_by_ωB97M-V_kJ_per_mol": -26.1, "centre": "Si2", "centre's_charge": 1.81, "centre's_neighbours": [{"atoms": "Si2–N6", "group": "NH(Si), which leaves", "length_ang": 1.736, "bond_order": 0.76, "charge": -1.18, "hydrogen_bonds_accepted": 0}, {"atoms": "Si2–O1", "group": "OH", "length_ang": 1.761, "bond_order": 0.57, "charge": -0.92, "hydrogen_bonds_accepted": 1, "angle_from_the_leaving_atom": 91}, {"atoms": "Si2–O3", "group": "OH", "length_ang": 1.681, "bond_order": 0.71, "charge": -0.93, "hydrogen_bonds_accepted": 0, "angle_from_the_leaving_atom": 124}, {"atoms": "Si2–N4", "group": "NH(Si)", "length_ang": 1.819, "bond_order": 0.6, "charge": -1.09, "hydrogen_bonds_accepted": 1, "angle_from_the_leaving_atom": 122}, {"atoms": "Si2–F8", "group": "F", "length_ang": 1.773, "bond_order": 0.41, "charge": -0.64, "hydrogen_bonds_accepted": 0, "angle_from_the_leaving_atom": 88}], "other_changing_bonds": [{"atoms": "N4–H24", "length_ang": 1.401, "bond_order": 0.34}, {"atoms": "F9–H25", "length_ang": 1.287, "bond_order": 0.29}, {"atoms": "O10–H24", "length_ang": 1.144, "bond_order": 0.5}, {"atoms": "O10–H25", "length_ang": 1.097, "bond_order": 0.55}]}, {"point": "intermediate 2", "what": "an adduct", "molecules": "Si₃H₁₁N₂O₂F + F⁻ + 3 H₂O", "free_energy_at_25_C_kJ_per_mol": {"ωB97M-V": 11.5, "PBE0-D3(BJ)": 17.6, "r²SCAN-D4": 4.0, "LC-ωPBE-D3(BJ)": 18.4, "ωB97M-V in C-PCM": 17.1}, "energy_without_thermal_terms_by_ωB97M-V_kJ_per_mol": -83.8, "note": "It's the same molecule as intermediate 3, but for its conformer and any protons away from the centre, with a like group named as the one that leaves. So no saddle need be crossed between them.", "centre": "Si2", "centre's_charge": 1.84, "centre's_neighbours": [{"atoms": "Si2–N6", "group": "NH(Si), which leaves", "length_ang": 1.74, "bond_order": 0.74, "charge": -1.18, "hydrogen_bonds_accepted": 1}, {"atoms": "Si2–O1", "group": "OH", "length_ang": 1.666, "bond_order": 0.71, "charge": -0.91, "hydrogen_bonds_accepted": 1, "angle_from_the_leaving_atom": 119}, {"atoms": "Si2–O3", "group": "OH", "length_ang": 1.674, "bond_order": 0.7, "charge": -0.9, "hydrogen_bonds_accepted": 0, "angle_from_the_leaving_atom": 122}, {"atoms": "Si2–N4", "group": "NH₂(Si)", "length_ang": 2.036, "bond_order": 0.39, "charge": -0.95, "hydrogen_bonds_accepted": 0, "angle_from_the_leaving_atom": 90}, {"atoms": "Si2–F8", "group": "F", "length_ang": 1.71, "bond_order": 0.49, "charge": -0.63, "hydrogen_bonds_accepted": 0, "angle_from_the_leaving_atom": 91}]}, {"point": "intermediate 3", "what": "an adduct", "molecules": "Si₃H₁₁N₂O₂F + F⁻ + 3 H₂O", "free_energy_at_25_C_kJ_per_mol": {"ωB97M-V": 11.6, "PBE0-D3(BJ)": 16.8, "r²SCAN-D4": 3.7, "LC-ωPBE-D3(BJ)": 18.3, "ωB97M-V in C-PCM": 16.0}, "energy_without_thermal_terms_by_ωB97M-V_kJ_per_mol": -86.2, "note": "It's the same molecule as intermediate 2, but for its conformer and any protons away from the centre, with a like group named as the one that leaves. So no saddle need be crossed between them.", "centre": "Si2", "centre's_charge": 1.84, "centre's_neighbours": [{"atoms": "Si2–N6", "group": "NH₂(Si), which leaves", "length_ang": 2.044, "bond_order": 0.39, "charge": -0.95, "hydrogen_bonds_accepted": 0}, {"atoms": "Si2–O1", "group": "OH", "length_ang": 1.683, "bond_order": 0.68, "charge": -0.88, "hydrogen_bonds_accepted": 1, "angle_from_the_leaving_atom": 84}, {"atoms": "Si2–O3", "group": "OH", "length_ang": 1.664, "bond_order": 0.72, "charge": -0.92, "hydrogen_bonds_accepted": 1, "angle_from_the_leaving_atom": 90}, {"atoms": "Si2–N4", "group": "NH(Si)", "length_ang": 1.726, "bond_order": 0.77, "charge": -1.18, "hydrogen_bonds_accepted": 0, "angle_from_the_leaving_atom": 89}, {"atoms": "Si2–F8", "group": "F", "length_ang": 1.71, "bond_order": 0.49, "charge": -0.63, "hydrogen_bonds_accepted": 0, "angle_from_the_leaving_atom": 177}]}, {"point": "saddle 3", "what": "Between the two ends of its descents, Si2–N6 breaks.", "unstable_mode_per_cm": "113i", "that_mode_mostly_changes": ["Si2–N6"], "free_energy_at_25_C_kJ_per_mol": {"ωB97M-V": 15.2, "PBE0-D3(BJ)": 22.1, "r²SCAN-D4": 7.4, "LC-ωPBE-D3(BJ)": 26.7, "ωB97M-V in C-PCM": 18.1}, "energy_without_thermal_terms_by_ωB97M-V_kJ_per_mol": -73.5, "centre": "Si2", "centre's_charge": 1.89, "centre's_neighbours": [{"atoms": "Si2–N6", "group": "NH₂(Si), which leaves", "length_ang": 2.547, "bond_order": 0.17, "charge": -0.99, "hydrogen_bonds_accepted": 0}, {"atoms": "Si2–O1", "group": "OH", "length_ang": 1.66, "bond_order": 0.71, "charge": -0.88, "hydrogen_bonds_accepted": 1, "angle_from_the_leaving_atom": 79}, {"atoms": "Si2–O3", "group": "OH", "length_ang": 1.631, "bond_order": 0.78, "charge": -0.92, "hydrogen_bonds_accepted": 1, "angle_from_the_leaving_atom": 82}, {"atoms": "Si2–N4", "group": "NH(Si)", "length_ang": 1.709, "bond_order": 0.79, "charge": -1.19, "hydrogen_bonds_accepted": 0, "angle_from_the_leaving_atom": 83}, {"atoms": "Si2–F8", "group": "F", "length_ang": 1.657, "bond_order": 0.56, "charge": -0.61, "hydrogen_bonds_accepted": 0, "angle_from_the_leaving_atom": 177}]}, {"point": "the products' complex", "molecules": "Si₂H₆NO₂F + SiH₅N + F⁻ + 3 H₂O", "free_energy_at_25_C_kJ_per_mol": {"ωB97M-V": -1.8, "PBE0-D3(BJ)": -7.6, "r²SCAN-D4": -17.2, "LC-ωPBE-D3(BJ)": 4.9, "ωB97M-V in C-PCM": -7.6}, "energy_without_thermal_terms_by_ωB97M-V_kJ_per_mol": -84.4, "centre": "Si2", "centre's_charge": 1.92, "centre's_neighbours": [{"atoms": "Si2–N6", "group": "NH₂(Si), which leaves", "length_ang": 3.763, "bond_order": 0, "charge": -1.0, "hydrogen_bonds_accepted": 1}, {"atoms": "Si2–O1", "group": "OH", "length_ang": 1.618, "bond_order": 0.81, "charge": -0.94, "hydrogen_bonds_accepted": 1}, {"atoms": "Si2–O3", "group": "OH", "length_ang": 1.629, "bond_order": 0.77, "charge": -0.93, "hydrogen_bonds_accepted": 1}, {"atoms": "Si2–N4", "group": "NH(Si)", "length_ang": 1.702, "bond_order": 0.79, "charge": -1.21, "hydrogen_bonds_accepted": 0}, {"atoms": "Si2–F8", "group": "F", "length_ang": 1.627, "bond_order": 0.6, "charge": -0.6, "hydrogen_bonds_accepted": 0}]}], "barrier": {"at_25_C_kJ_per_mol": {"ωB97M-V": 63.7, "PBE0-D3(BJ)": 62.8, "r²SCAN-D4": 51.8, "LC-ωPBE-D3(BJ)": 68.8, "ωB97M-V in C-PCM": 66.1}, "range_over_the_methods_kJ_per_mol": 17.0, "that_range_as_percent_of_ωB97M-V's_barrier": 27, "by_ωB97M-V_it_runs": "from the separate reactants to saddle 2", "its_parts_by_ωB97M-V_kJ_per_mol": {"energy_in_a_vacuum": -59.8, "the_continuum": 33.7, "zero_point_energy": 16.6, "thermal_enthalpy": -12.9, "minus_T_times_entropy": 86.2}, "the_same_rise_by_the_structures'_B3LYP-D4_kJ_per_mol": 75.2}, "rates": [{"celsius": 25, "barrier_by_ωB97M-V_kJ_per_mol": 63.7, "log10_of_the_rate_per_second_with_1_mol_per_L_of_etchant": {"ωB97M-V": 1.6, "PBE0-D3(BJ)": 1.8, "r²SCAN-D4": 3.7, "LC-ωPBE-D3(BJ)": 0.7, "ωB97M-V in C-PCM": 1.2}, "log10_of_the_dilute_rate_constant_from_the_separate_reactants_by_ωB97M-V_L_per_mol_s": 1.6}, {"celsius": 80, "barrier_by_ωB97M-V_kJ_per_mol": 78.5, "log10_of_the_rate_per_second_with_1_mol_per_L_of_etchant": {"ωB97M-V": 1.3, "PBE0-D3(BJ)": 1.7, "r²SCAN-D4": 3.3, "LC-ωPBE-D3(BJ)": 0.5, "ωB97M-V in C-PCM": 0.9}}], "another_path": {"mechanism": "associative: the centre takes a new group, and the bond breaks afterwards", "points": ["the reactants' complex", {"point": "saddle 4", "what": "Between the two ends of its descents, Si2–F8 forms.", "unstable_mode_per_cm": "92i", "that_mode_mostly_changes": ["Si2–F8"], "free_energy_at_25_C_kJ_per_mol": {"ωB97M-V": 64.2, "PBE0-D3(BJ)": 65.2, "r²SCAN-D4": 54.8, "LC-ωPBE-D3(BJ)": 68.6, "ωB97M-V in C-PCM": 67.0}, "energy_without_thermal_terms_by_ωB97M-V_kJ_per_mol": -26.8, "centre": "Si2", "centre's_charge": 1.85, "centre's_neighbours": [{"atoms": "Si2–N6", "group": "NH₂(Si), which leaves", "length_ang": 1.832, "bond_order": 0.54, "charge": -0.98, "hydrogen_bonds_accepted": 0}, {"atoms": "Si2–O1", "group": "OH", "length_ang": 1.642, "bond_order": 0.77, "charge": -0.9, "hydrogen_bonds_accepted": 0, "angle_from_the_leaving_atom": 109}, {"atoms": "Si2–O3", "group": "OH", "length_ang": 1.638, "bond_order": 0.76, "charge": -0.94, "hydrogen_bonds_accepted": 0, "angle_from_the_leaving_atom": 103}, {"atoms": "Si2–N4", "group": "NH(Si)", "length_ang": 1.695, "bond_order": 0.81, "charge": -1.18, "hydrogen_bonds_accepted": 0, "angle_from_the_leaving_atom": 111}, {"atoms": "Si2–F8", "group": "F", "length_ang": 2.431, "bond_order": 0.12, "charge": -0.7, "hydrogen_bonds_accepted": 1, "angle_from_the_leaving_atom": 76}]}, "intermediate 3", "saddle 3", "the products' complex"], "barrier_at_25_C_kJ_per_mol": {"ωB97M-V": 64.2, "PBE0-D3(BJ)": 65.2, "r²SCAN-D4": 54.8, "LC-ωPBE-D3(BJ)": 68.6, "ωB97M-V in C-PCM": 67.0}}, "a_third_path": {"mechanism": "associative: the centre takes a new group, and the bond breaks afterwards", "points": ["the reactants' complex", "saddle 1", "intermediate 1", {"point": "saddle 5", "what": "Between the two ends of its descents, H28 moves from F9 to O12 and H29 moves from O12 to N6.", "unstable_mode_per_cm": "662i", "that_mode_mostly_changes": ["N6–H29", "O12–H29"], "free_energy_at_25_C_kJ_per_mol": {"ωB97M-V": 65.3, "PBE0-D3(BJ)": 61.3, "r²SCAN-D4": 45.1, "LC-ωPBE-D3(BJ)": 69.5, "ωB97M-V in C-PCM": 61.9}, "energy_without_thermal_terms_by_ωB97M-V_kJ_per_mol": -28.6, "centre": "Si2", "centre's_charge": 1.82, "centre's_neighbours": [{"atoms": "Si2–N6", "group": "NH(Si), which leaves", "length_ang": 1.826, "bond_order": 0.59, "charge": -1.09, "hydrogen_bonds_accepted": 1}, {"atoms": "Si2–O1", "group": "OH", "length_ang": 1.697, "bond_order": 0.68, "charge": -0.89, "hydrogen_bonds_accepted": 1, "angle_from_the_leaving_atom": 115}, {"atoms": "Si2–O3", "group": "OH", "length_ang": 1.75, "bond_order": 0.56, "charge": -0.95, "hydrogen_bonds_accepted": 0, "angle_from_the_leaving_atom": 90}, {"atoms": "Si2–N4", "group": "NH(Si)", "length_ang": 1.738, "bond_order": 0.75, "charge": -1.18, "hydrogen_bonds_accepted": 0, "angle_from_the_leaving_atom": 122}, {"atoms": "Si2–F8", "group": "F", "length_ang": 1.749, "bond_order": 0.46, "charge": -0.68, "hydrogen_bonds_accepted": 0, "angle_from_the_leaving_atom": 88}], "other_changing_bonds": [{"atoms": "N6–H29", "length_ang": 1.397, "bond_order": 0.34}, {"atoms": "F9–H28", "length_ang": 1.387, "bond_order": 0.23}, {"atoms": "O12–H28", "length_ang": 1.052, "bond_order": 0.61}, {"atoms": "O12–H29", "length_ang": 1.147, "bond_order": 0.5}]}, "intermediate 3", "saddle 3", "the products' complex"], "barrier_at_25_C_kJ_per_mol": {"ωB97M-V": 65.3, "PBE0-D3(BJ)": 62.8, "r²SCAN-D4": 51.8, "LC-ωPBE-D3(BJ)": 69.5, "ωB97M-V in C-PCM": 61.9}}, "net_reaction": {"about": "That bond's reaction with the neutral reagent, between separate molecules in the continuum with no explicit water, each at 1 mol/L but for water, which is pure. Against eight measured equilibria, ωB97M-V's net reactions are 28 kJ/mol (109%) too favourable for the four in which HF replaces a borate's OH, and 6 (47%) off on average for the rest. Against the NBS tables (Wagman et al., J. Phys. Chem. Ref. Data 11, Suppl. 2, 1982), ωB97M-V in SMD hydrates a lone HF 14 kJ/mol (43%) too weakly, and a water 4 kJ/mol (16%) too strongly, which by itself makes the side with HF too high.", "smiles": "F + O[Si](O)(N[SiH3])N[SiH3] >> N[SiH3] + O[Si](O)(F)N[SiH3]", "free_energy_at_25_C_kJ_per_mol": {"ωB97M-V": -71.8, "PBE0-D3(BJ)": -67.1, "r²SCAN-D4": -76.9, "LC-ωPBE-D3(BJ)": -65.3, "CCSD(T)": -71.8, "ωB97M-V in C-PCM": -73.4}, "energy_without_thermal_terms_by_ωB97M-V_kJ_per_mol": -66.3}, "other_saddles_or_held_points": {"about": "These are the structures' own B3LYP-D4 energies, with no thermal terms, above the reactants' complex. None is on the paths above.", "list": [{"between": ["the reactants' complex", "intermediate 2"], "is_a_saddle": true, "energy_kJ_per_mol": 54.7, "changing_bonds_ang": ["Si–F 2.31", "N–H 1.45", "F–H 1.05"]}]}, "starts_in_the_search": 9440, "series": ["Si(OH)–NHSiH₃, with OH or NHSiH₃ on the centre, in which what changes is the number of NHSiH₃ groups on the centre", "Si(NHSiH₃)(OH)₂–NHSiH₃ with each etchant"], "structures_ang": {"the separate cluster": ["O 1.106 1.674 -1.715", "Si 0.167 0.816 -0.665", "O -0.962 1.800 0.033", "N 0.983 0.200 0.704", "Si 0.586 0.372 2.384", "N -0.464 -0.460 -1.607", "Si -0.858 -2.058 -1.063", "H 1.444 2.533 -1.421", "H -1.684 2.144 -0.513", "H 1.817 -0.357 0.514", "H -0.804 -0.066 2.664", "H 0.715 1.774 2.861", "H 1.528 -0.479 3.150", "H -0.614 -0.278 -2.601", "H -1.700 -2.701 -2.101", "H 0.344 -2.906 -0.843", "H -1.604 -2.008 0.219"], "the reactants' complex": ["O 0.280 -1.703 -0.254", "Si -0.298 -0.384 -1.068", "O -1.819 -0.667 -1.620", "N 0.709 -0.081 -2.416", "Si 1.882 1.184 -2.551", "N -0.247 0.970 -0.019", "Si -1.132 2.449 -0.114", "F -1.248 -2.389 1.761", "F -0.546 -1.078 3.534", "O 2.801 -1.249 0.797", "O -3.386 -1.517 0.440", "O 1.469 0.542 2.514", "H -0.265 -2.020 0.515", "H -2.470 -0.958 -0.931", "H 0.676 -0.742 -3.194", "H 1.266 2.535 -2.510", "H 2.574 1.015 -3.853", "H 2.895 1.131 -1.463", "H 0.338 0.862 0.820", "H -2.326 2.474 0.775", "H -0.269 3.594 0.276", "H -1.600 2.637 -1.509", "H -0.873 -1.676 2.738", "H 1.947 -1.480 0.361", "H 3.281 -0.727 0.136", "H -2.659 -1.854 1.020", "H -3.769 -0.769 0.924", "H 2.007 -0.076 1.970", "H 0.782 -0.023 2.920"], "saddle 1": ["O -2.791 -0.148 -0.833", "Si -1.188 -0.454 -0.429", "O -0.520 -0.574 -1.945", "N -1.387 -1.896 0.476", "Si -0.247 -2.953 1.224", "N -0.772 1.006 0.423", "Si -1.956 2.072 1.117", "F 1.037 -0.970 0.125", "F 3.172 -0.459 -3.345", "O 2.659 0.552 -1.210", "O 0.814 2.576 -1.394", "O 1.923 0.225 2.303", "H -2.946 0.455 -1.573", "H 0.424 -0.785 -1.937", "H -2.357 -2.206 0.540", "H -1.086 -4.043 1.809", "H 0.506 -2.372 2.363", "H 0.702 -3.628 0.303", "H 0.083 0.939 0.979", "H -1.223 3.065 1.943", "H -2.703 2.793 0.058", "H -2.947 1.388 1.989", "H 2.944 -0.032 -2.447", "H 2.093 -0.071 -0.673", "H 2.075 1.341 -1.344", "H 0.173 2.071 -0.834", "H 0.406 2.607 -2.273", "H 1.619 -0.302 1.523", "H 1.492 -0.197 3.061"], "intermediate 1": ["O -0.896 -0.013 -2.190", "Si 0.351 -0.097 -0.880", "O 0.012 1.510 -0.452", "N -0.526 -1.377 -0.101", "Si -0.028 -2.300 1.264", "N 1.645 -0.364 -2.007", "Si 3.315 -0.581 -1.646", "F 1.550 -0.193 0.440", "F -3.219 -0.022 -1.707", "O -1.834 1.065 2.754", "O -2.604 1.885 0.251", "O 0.878 1.662 2.402", "H -0.740 0.691 -2.837", "H 0.454 1.804 0.364", "H -1.378 -1.701 -0.554", "H 0.093 -1.513 2.518", "H -1.075 -3.335 1.490", "H 1.262 -3.015 1.070", "H 1.390 -0.459 -2.988", "H 3.939 0.586 -0.969", "H 3.609 -1.779 -0.815", "H 4.020 -0.767 -2.946", "H -2.175 -0.020 -1.931", "H -2.217 1.346 1.885", "H -2.279 1.614 3.416", "H -3.055 1.233 -0.320", "H -1.664 1.830 -0.053", "H 1.235 0.870 1.960", "H -0.065 1.441 2.584"], "saddle 2": ["O 1.376 0.228 -0.192", "Si -0.247 0.012 0.457", "O -0.370 -1.619 0.071", "N -0.963 1.113 -0.802", "Si -2.562 1.823 -0.586", "N 0.258 0.600 2.010", "Si -0.699 0.766 3.430", "F -1.886 -0.120 1.123", "F 1.523 -0.765 -2.834", "O -0.796 -0.246 -2.942", "O 1.910 -2.865 -1.220", "O 3.281 -1.378 0.805", "H 1.482 -0.032 -1.128", "H 0.420 -2.025 -0.339", "H -0.279 1.828 -1.066", "H -2.745 2.499 0.718", "H -2.698 2.857 -1.649", "H -3.618 0.810 -0.803", "H 1.239 0.859 2.096", "H -1.806 1.751 3.312", "H -1.295 -0.508 3.914", "H 0.207 1.258 4.507", "H -0.981 0.328 -3.704", "H -0.935 0.376 -1.993", "H 0.271 -0.498 -2.960", "H 1.832 -2.142 -1.887", "H 2.508 -2.496 -0.536", "H 2.996 -1.687 1.678", "H 2.578 -0.728 0.521"], "intermediate 2": ["O -0.926 -0.795 -0.668", "Si -0.683 -0.384 0.927", "O -1.941 0.335 1.765", "N -0.232 1.515 0.349", "Si -1.619 2.593 -0.029", "N 0.904 -0.555 1.619", "Si 1.424 -1.888 2.603", "F -1.127 -1.952 1.448", "F 0.604 0.680 -2.176", "O 2.500 -0.790 -1.055", "O -0.972 1.931 -3.833", "O 0.668 -3.001 -1.433", "H -0.436 -0.248 -1.337", "H -2.513 -0.289 2.235", "H 0.352 1.964 1.064", "H -2.643 1.817 -0.753", "H -2.131 3.165 1.230", "H -1.112 3.681 -0.897", "H 1.478 0.280 1.724", "H 1.480 -3.159 1.842", "H 0.585 -2.111 3.810", "H 2.799 -1.562 3.063", "H -1.867 1.685 -3.556", "H 2.142 -0.765 -0.147", "H 1.867 -0.214 -1.556", "H -0.372 1.449 -3.202", "H 0.360 1.428 -0.497", "H -0.042 -2.387 -1.151", "H 1.455 -2.421 -1.391"], "intermediate 3": ["O 0.136 0.696 -2.103", "Si -0.832 0.228 -0.808", "O -0.890 -1.403 -0.484", "N -1.578 1.359 0.263", "Si -3.170 2.016 0.107", "N 0.897 0.376 0.270", "Si 1.967 1.775 -0.066", "F -2.245 0.177 -1.771", "F 1.535 -2.323 -0.198", "O 1.456 -2.628 2.383", "O 2.116 -1.357 -2.618", "O -1.255 -1.863 2.328", "H -0.352 0.840 -2.928", "H -0.011 -1.853 -0.366", "H -1.071 1.682 1.084", "H -4.247 0.995 0.181", "H -3.356 2.953 1.247", "H -3.367 2.785 -1.149", "H 1.406 -0.514 0.105", "H 2.833 1.441 -1.211", "H 1.134 2.966 -0.329", "H 2.796 2.010 1.140", "H 1.980 -1.801 -1.746", "H 2.035 -1.951 2.762", "H 1.551 -2.526 1.395", "H 1.493 -0.605 -2.577", "H 0.653 0.332 1.266", "H -0.314 -2.121 2.455", "H -1.301 -1.684 1.367"], "saddle 3": ["O 0.044 0.598 -2.122", "Si -1.055 0.132 -0.969", "O -0.913 -1.418 -0.481", "N -1.682 1.284 0.127", "Si -3.228 2.072 0.077", "N 1.056 0.406 0.428", "Si 2.021 1.813 0.044", "F -2.407 0.015 -1.921", "F 1.387 -2.452 -0.253", "O 1.480 -2.710 2.330", "O 2.180 -1.295 -2.509", "O -1.165 -1.736 2.368", "H -0.336 0.798 -2.992", "H -0.003 -1.849 -0.404", "H -1.102 1.551 0.918", "H -4.363 1.123 0.214", "H -3.264 3.021 1.216", "H -3.433 2.829 -1.185", "H 1.509 -0.492 0.225", "H 2.765 1.553 -1.207", "H 1.129 2.986 -0.118", "H 3.000 2.136 1.118", "H 1.973 -1.802 -1.687", "H 2.116 -2.058 2.658", "H 1.511 -2.625 1.336", "H 1.518 -0.576 -2.485", "H 0.739 0.354 1.400", "H -0.245 -2.069 2.473", "H -1.232 -1.589 1.403"], "the products' complex": ["O 1.005 1.589 1.081", "Si 0.969 0.035 1.530", "O 1.212 -1.046 0.336", "N -0.478 -0.252 2.378", "Si -1.226 -1.730 2.893", "N -0.686 -1.319 -1.567", "Si -2.349 -1.232 -1.042", "F 2.262 -0.222 2.482", "F 2.987 2.399 -0.045", "O 2.845 0.370 -1.681", "O -0.769 2.510 -0.817", "O 0.474 1.180 -2.955", "H 1.879 1.965 0.615", "H 0.470 -1.175 -0.346", "H -0.913 0.596 2.750", "H -1.005 -2.002 4.339", "H -2.691 -1.667 2.667", "H -0.639 -2.839 2.107", "H -0.435 -2.189 -2.042", "H -2.525 0.024 -0.279", "H -2.609 -2.400 -0.170", "H -3.334 -1.249 -2.157", "H -0.376 -0.537 -2.162", "H 2.424 -0.274 -1.080", "H 2.979 1.170 -1.101", "H -0.177 2.208 -0.087", "H -0.663 3.473 -0.841", "H 1.336 0.913 -2.559", "H 0.033 1.701 -2.246"], "saddle 4": ["O 0.464 -0.175 1.946", "Si -0.770 0.112 0.902", "O -1.364 1.573 1.346", "N -2.134 -0.889 0.802", "Si -2.270 -2.571 0.379", "N -0.070 0.446 -0.758", "Si -1.230 0.808 -2.101", "F 0.113 -2.038 0.187", "F 1.686 2.346 -0.530", "O 3.593 0.563 0.024", "O 0.492 3.529 1.414", "O 2.610 -2.027 -0.513", "H 0.879 -1.036 1.767", "H -0.716 2.320 1.451", "H -3.010 -0.439 1.068", "H -1.973 -2.915 -1.031", "H -1.654 -3.538 1.317", "H -3.745 -2.804 0.517", "H 0.472 -0.394 -1.005", "H -0.426 1.353 -3.213", "H -2.198 1.798 -1.596", "H -1.881 -0.461 -2.477", "H 0.651 1.246 -0.682", "H 2.888 1.223 -0.184", "H 3.204 -0.314 -0.187", "H 1.056 3.497 2.201", "H 1.040 3.128 0.676", "H 1.647 -2.096 -0.264", "H 2.644 -2.245 -1.456"], "saddle 5": ["O -1.329 0.662 -0.964", "Si -0.081 1.065 0.112", "O 1.095 -0.024 -0.591", "N 1.008 2.394 -0.148", "Si 2.528 2.368 -0.953", "N -0.069 0.097 1.661", "Si 1.490 -0.381 2.331", "F -1.217 2.149 0.881", "F 0.094 -2.649 -0.875", "O -3.388 -0.741 0.097", "O -0.899 -1.336 -2.885", "O -1.270 -2.060 1.053", "H -2.153 -1.743 0.710", "H 0.820 -0.954 -0.702", "H 0.695 3.303 0.183", "H 3.572 1.545 -0.288", "H 3.030 3.773 -0.961", "H 2.462 1.929 -2.373", "H -0.655 0.538 2.376", "H 1.298 -0.550 3.794", "H 1.919 -1.679 1.764", "H 2.548 0.631 2.111", "H -1.092 0.027 -1.675", "H -3.900 -1.129 -0.628", "H -2.728 -0.138 -0.340", "H -0.548 -1.933 -2.169", "H -1.772 -1.690 -3.107", "H -0.718 -2.383 0.218", "H -0.741 -1.093 1.368"]}, "run_times": ["search by a learned potential (OrbMol-v2) plus a model of solvation (29 atoms): 710 s on 32 vCPUs (Intel Xeon).", "convergence of saddles, with the descents to their ends, by B3LYP-D4 in C-PCM water, in PySCF, 6 runs (29 atoms): 646 to 973 s each on 8 vCPUs (AMD EPYC, Intel Xeon).", "relaxation of the lowest candidates by B3LYP-D4 in C-PCM water, in PySCF, 6 runs (17 to 29 atoms): 159 to 634 s each on 8 vCPUs (AMD EPYC, Intel Xeon).", "vibrations by B3LYP-D4 in C-PCM water, in PySCF, 10 runs (29 atoms): 526 to 934 s each on 32 vCPUs (AMD EPYC, Intel Xeon).", "def2-TZVPD single points in PySCF, in four functionals in SMD water, and in ωB97M-V also in C-PCM and a vacuum, 11 runs (29 atoms): 484 to 799 s each on 8 vCPUs (AMD EPYC, Intel Xeon).", "search by a learned potential (OrbMol-v2) plus a model of solvation, 4 runs (12 to 17 atoms): 90 to 333 s each on 16 vCPUs (AMD EPYC, Intel Xeon).", "vibrations by B3LYP-D4 in C-PCM water, in PySCF (17 atoms): 153 s on 16 vCPUs (AMD EPYC).", "relaxation of the lowest candidates by B3LYP-D4 in C-PCM water, in PySCF, 7 runs (2 to 12 atoms): 12 to 185 s each on 4 vCPUs (AMD EPYC, Intel Xeon).", "vibrations by B3LYP-D4 in C-PCM water, in PySCF, 6 runs (2 to 12 atoms): 7 to 370 s each on 4 vCPUs (AMD EPYC, Intel Xeon).", "def2-TZVPD single points in PySCF, in four functionals in SMD water, and in ωB97M-V also in C-PCM and a vacuum, 6 runs (2 to 17 atoms): 11 to 229 s each on 4 vCPUs (AMD EPYC, Intel Xeon).", "search by a learned potential (OrbMol-v2) plus a model of solvation, 2 runs (2 to 7 atoms): 11 to 22 s each on 4 vCPUs (AMD EPYC)."]}